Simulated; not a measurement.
{"formula": "Sr6RhPd2", "space_group": "P2_1/c", "property": "orbital make-up of the electronic states", "method": {"name": "r²SCAN, with Löwdin's projections of the states", "program": "our DFT code", "known_error": "In our tests on 61 crystals, our DFT code and VASP agreed within 0.05 eV on a centre and 1 point on a share nine times in ten, but another choice of orbitals often changes a share by 10 to 60% of itself, and typically moves a centre by 0.1 eV, or by 0.3 for an early metal's d and 0.7 for a metal's p."}, "notes": ["Our DFT code projects the states on free atoms' orbitals, made orthogonal by Löwdin's method, and our own script averages over energy, so counts and shares are approximate.", "A shell's centre is the mean energy of the middle 80% of its filled states, over all its element's atoms, and its marks are the means around their 10% and 90% points. Its count includes its share of the bonds, so a formally empty shell has one too.", "Energies are from the Fermi level, and states are counted down to −12 eV. A shell may have gaps between its marks, so its centre is a mean and needn't be a level. Weight in a distant band can pull a mark far out, and the centre too.", "Densities of states are of both spins, and are converged to about 5%, except beside narrow peaks and in dips. Those at the Fermi level are averaged over about 0.1 eV, so beside a steep edge they take in its tail.", "The rest of the states lies in shells that aren't named, such as most elements' outer s, or in no orbital, as between the atoms. Most metals' empty p shells aren't projected on, so their neighbours' counts and shares take in part of that weight.", "The empty d shell of Sr is projected on for the shares, and not for the counts.", "The d shell of Sr is wide enough to take in part of the neighbours' states, so its weight at the Fermi level can be too high."], "values": {"filled_shells": {"Rh 4d": {"electrons_per_atom": 9.2, "centre_eV": -1.69, "lower_mark_eV": -2.0, "upper_mark_eV": -1.4}, "Pd 4d": {"electrons_per_atom": 9.8, "centre_eV": -2.49, "lower_mark_eV": -2.7, "upper_mark_eV": -2.2}}, "states_at_the_fermi_level_per_eV_per_atom": 0.57, "mean_states_per_eV_per_atom_in_ranges_from_the_fermi_level": {"−1.5 to 0 eV": 0.53, "−0.3 to 0 eV": 0.55, "0 to 0.3 eV": 0.47, "0 to 1.5 eV": 0.78}, "shares_at_the_fermi_level_percent": {"Sr 4d": 64, "Pd 4d": 3, "Rh 4d": 3, "the rest": 30}, "states_at_the_fermi_level_per_eV_per_atom_of_its_element": {"Sr 4d": 0.55, "Rh 4d": 0.14, "Pd 4d": 0.083}}, "structure": {"cell": {"a": 7.246, "b": 8.105, "c": 12.989, "beta": 123.54}, "sites": [["Sr", "4e", 0.0973, 0.183, 0.4333], ["Sr", "4e", 0.2503, 0.666, 0.4231], ["Sr", "4e", 0.398, 0.0498, 0.2463], ["Rh", "2a", 0, 0, 0], ["Pd", "4e", 0.1896, 0.1143, 0.7352]], "relaxed_in": "r²SCAN", "starting_structure": "a calculated one from the Alexandria database"}, "ground_state": {"method": "r²SCAN", "program": "our DFT code", "energy_above_hull_meV_per_atom": 44, "magnetic_order": "none"}, "notes_on_the_results": {"notes": ["Within 1.5 eV of the Fermi level the density of states, per eV and atom and averaged over about 0.1 eV, is highest (1.45) at the lower end of that range. Within 1.5 eV of the Fermi level it is lowest (0.40) at +0.25 eV."]}, "run_times": {"this_property": ["Our DFT code, r²SCAN single point with density of states, 2 runs (18 atoms, 100 k-points, 432-point k-mesh for the density of states): 1.9 to 2.7 min each on 16 vCPUs.", "Of these, the runs added for the analysis of the shells (methods run: r²SCAN) used 43 vCPU-minutes.", "Of these, the runs added for the analysis of the Fermi level (methods run: r²SCAN) used 30 vCPU-minutes.", "A calculation may also rest on runs that weren't added for it."]}}